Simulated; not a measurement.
{"formula": "Na2U2O5F2", "space_group": "I4/mmm", "property": "effective masses", "method": {"name": "r²SCAN+U without spin–orbit coupling or phonons, as the bare bands' conductivity masses, averaged over each edge's carriers at 300 K", "program": "The DFT code and BoltzTraP2 26.3.1"}, "notes": ["A carrier's mass is the harmonic mean over directions.", "The distance to the next band is the least at one k-point, among the states within 0.1 eV of the edge.", "The moments are held in their order, which a real crystal may have lost at 300 K. Another order, even of nearly the same energy, can halve or double a heavy mass.", "Values are capped at 50 mₑ. A heavier mass is only rough, and the interpolation's noise can make it far too light.", "These masses can depend strongly on the U, and with the same U two codes differed by a quarter in one of our tests. Real carriers in such a crystal may hop as small polarons, which are left out.", "In reality an actinide's 5f bands are much changed by spin–orbit coupling and by correlation, which are left out, so the figures for any edge that is made of them are only a rough guide.", "The remaining notes are on the crystal's structure and ground state.", "The ground state's moments on uranium are the spins alone, without the orbital moments that spin–orbit coupling brings. The real moments on uranium, and their order, may be quite different, or they may vanish.", "In our tests on UO₂, CeO₂ and CeF₃, the gap in r²SCAN+U was about 1 to 3 eV too narrow (against the measured gaps in Chen and Kaltsoyannis, J. Phys. Chem. C 126, 11426, 2022; Lukens et al., Chemical Science, 2023; and Itoh et al., Journal of Luminescence, 2009).", "With spin–orbit coupling a gap in r²SCAN+U is usually too narrow, so it needn't be nearer the real one than the gap without.", "r²SCAN+U can choose the wrong magnetic order, or give one to a crystal that really has none."], "caution": "Some of these results are doubtful; see the notes after them.", "structure": {"cell": {"a": 4.231, "c": 20.581}, "sites": [["Na", "4e", 0, 0, 0.3163], ["U", "4e", 0, 0, 0.1017], ["O", "2a", 0, 0, 0], ["O", "8g", 0, 0.5, 0.1159], ["F", "4e", 0, 0, 0.2104]], "relaxed_in": "r²SCAN+U (U = 1 eV on uranium)", "starting_structure": "a calculated one from the Alexandria database"}, "values": {"electron_mass_mₑ": 9.1, "electron_masses_by_direction_mₑ": {"in the ab plane": 6.1, "along c": "over 50"}, "electron_density_of_states_mass_mₑ": 21, "effective_density_of_conduction_states_at_300_K_per_cm3": 2.4e+21, "distance_to_the_next_conduction_band_of_its_spin_eV": 0.0, "hole_mass_mₑ": "over 50", "hole_masses_by_direction_mₑ": {"in the ab plane": "over 50", "along c": "over 50"}, "hole_density_of_states_mass_mₑ": 35, "effective_density_of_valence_states_at_300_K_per_cm3": 5.3e+21, "distance_to_the_next_valence_band_of_its_spin_eV": 0.0}, "ground_state": {"method": "r²SCAN+U", "program": "dft", "energy_above_hull_meV_per_atom": 64, "magnetic_order": "antiferromagnetic"}, "notes_on_the_results": {"notes": ["Electrons: 6.07 mₑ in the ab plane and 530 along c, with a harmonic mean of 9.05. Their density-of-states mass, with all bands and valleys, is 20.9 mₑ. At the edge's own wavevector, the next band of its spin lies 0.04 eV higher. Among the states within 0.1 eV of the edge, that vertical distance falls to zero.", "Holes: 90 mₑ in the ab plane and over 72000 along c, with a harmonic mean of 130. Their density-of-states mass, with all bands and valleys, is 35.5 mₑ. Two bands of one spin meet at the edge, to within 5 meV.", "The magnetic cell is twice as large as the crystal's primitive cell. That folds the bands, so the next band can be the same one, brought from another wavevector."], "on_the_method": {"known_error": "We have no test on magnets or on bands as narrow as its electrons' and holes', whose masses depend strongly on the functional and the U, and whose real carriers often hop as small polarons."}}, "run_times": {"this_property": ["r²SCAN+U single point with band energies, 6 runs (22 atoms, 100 k-points, spin-polarised): from 47 s (bands at 1 k-point) to 5.1 min (bands at 320 k-points) on 16 vCPUs, summing to 13 min.", "BoltzTraP2, band interpolation and Boltzmann transport (22 atoms, 28 bands, 449 irreducible k-points): 6 s on 4 vCPUs (AMD EPYC).", "Together these used 3.4 vCPU-hours."]}}